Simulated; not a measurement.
{"formula": "La5Ge3", "space_group": "I4/mcm", "property": "relaxed structure and formation energy", "method": {"name": "r²SCAN", "program": "dft", "known_error": "On alloys and other crystals with few anions or none in our tests, it missed measured formation enthalpies by 0.05 eV per atom and volumes by 1.5% on average. Its competing phases and elements may have used any of our builds. Put on one zero, their energies agreed within 0.13 meV per atom in nine of ten, but about one magnetic run in fifty ended in another state."}, "notes": ["A learned potential took the relaxation's first steps, and DFT finished it. No distortion of lower symmetry was looked for, except any that an order of spins or orbitals brings, so the crystal may be unstable against one.", "The hull is built from a list of measured and predicted phases of these elements, in the same method. Most of those were relaxed by a learned potential and then loosely by DFT, which in a few left the potential's cell as it was.", "The states at the Fermi level are averaged over about 0.1 eV.", "A label such as La1 counts that element's sites, in the structure's order.", "The formation energy is relative to double hcp La and diamond Ge."], "caution": "Some of these results are doubtful; see the notes after them.", "structure": {"cell": {"a": 8.163, "c": 14.009}, "sites": [["La", "4c", 0, 0, 0], ["La", "16l", 0.1714, 0.6714, 0.1478], ["Ge", "4a", 0, 0, 0.25], ["Ge", "8h", 0.3734, 0.8734, 0]], "relaxed_in": "r²SCAN", "before_relaxation": {"source": "a calculated one from the Alexandria database", "space_group": "I4/mcm", "cell": {"a": 8.125, "c": 13.954}, "sites": [["La", "4c", 0, 0, 0], ["La", "16l", 0.1748, 0.6748, 0.1481], ["Ge", "4a", 0, 0, 0.25], ["Ge", "8h", 0.3776, 0.8776, 0]]}}, "values": {"formation_energy_eV_per_atom": -0.814, "energy_above_hull_meV_per_atom": 44, "cohesive_energy_eV_per_atom": 4.73, "band_gap_eV": 0.0, "states_at_fermi_level_per_eV_per_atom": 0.9, "unenhanced_sommerfeld_coefficient_mJ_per_K2_per_mol_of_atoms": 2.12, "density_g_per_cm3": 6.49, "volume_Å3_per_atom": 29.17, "magnetic_order": "antiferromagnetic", "kind_of_order_is_decided_in_this_method": false, "net_moment_μB_per_formula_unit": 0.0, "dimensions_of_bonding": 3, "is_polar": false, "nearest_neighbours_Å": {"Ge–Ge": 2.92, "La–Ge": 3.12}, "neighbours": {"La1": "6 Ge (4 at 3.22 and 2 at 3.50 Å) and 8 La at 3.67 Å", "La2": "5 Ge (1 at 3.12, 2 at 3.22 and 2 at 3.35 Å) and 6 La at 3.39 to 4.00 Å", "Ge1": "10 La (8 at 3.35 and 2 at 3.50 Å)", "Ge2": "1 Ge at 2.92 Å and 8 La (2 at 3.12 and 6 at 3.22 Å)"}, "lowest_mixture_of_other_formulas": [{"formula": "La4Ge3", "space_group": "I-43d", "share_of_atoms": 0.583, "formation_energy_eV_per_atom": -0.974, "structure_is_by_analogy": true}, {"formula": "La7Ge3", "space_group": "P6_3mc", "share_of_atoms": 0.417, "formation_energy_eV_per_atom": -0.696, "structure_is_from": "Alexandria"}], "energy_above_that_mixture_meV_per_atom": 44}, "measured": ["Measured on La5Ge3 (P63/mcm): band gap 0 eV (metallic, no gap)."], "notes_on_the_results": {"notes": ["Another structure of this formula, one from the Materials Project in space group P6_3/mcm, lies 2 meV per atom below the crystal, which counts as a tie, and its volume is about 5% larger.", "The relaxed crystal is itself among the listed phases, one built by analogy with a form of La₅Si₃.", "The magnetic order is undecided, since the lowest states are too close to rank with confidence. DFT often gives a metal weak moments that the real one lacks, so this one's may not be real."]}, "run_times": {"relaxation_and_ground_state": ["The learned potential PET-MAD, first guess at the structure, which DFT may not use (16 atoms): 14 s on 4 vCPUs (AMD EPYC).", "r²SCAN single point, 2 runs (16 atoms): 26 s (5×5×5 k-mesh, light settings) and 31 s (3×3×3 k-mesh, spin-polarised) on 4 vCPUs (Intel Xeon).", "r²SCAN single point, 66 runs (spin-polarised): from 17 s to 5.1 min (both of those: 16 atoms, 5×5×5 k-mesh, light settings) on 16 vCPUs, summing to 98 min.", "r²SCAN relaxation, 4 runs (16 atoms, spin-polarised): from 30 s (5×5×5 k-mesh, 5 steps) to 79 s (200 k-points, 5 steps) on 16 vCPUs (AMD EPYC), summing to 4.1 min.", "r²SCAN single point, 3 runs (spin-polarised): from 3.5 min (16 atoms, 200 k-points) to 7.7 min (32 atoms, 100 k-points) on 16 vCPUs (AMD EPYC), summing to 15 min.", "r²SCAN relaxation (16 atoms, 5×5×5 k-mesh, spin-polarised, 2 steps): 4.3 min on 16 vCPUs (AMD EPYC).", "r²SCAN single point with band energies (32 atoms, 100 k-points, bands at 45 k-points, spin-polarised): 82 s on 16 vCPUs (AMD EPYC).", "Together these used 33 vCPU-hours."]}}